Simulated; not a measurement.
{"formula": "FeF2", "space_group": "C2/m", "property": "orbital make-up of the electronic states", "method": {"name": "r²SCAN+U (U = 2.5 eV on Fe), with Löwdin's projections of the states", "program": "our DFT code", "known_error": "In our tests on eleven compounds of Cr to Ni, VASP's U, which acts on other orbitals than our DFT code's, gave the d states 1 to 9 points more of the valence edge, in one made the lowest empty state another band's, and moved the d states' centre up by up to 0.4 eV and the anion's p down by up to 0.6 in the five where those were compared, while another choice of orbitals often changes a share by 10 to 60% of itself."}, "notes": ["Our DFT code projects the states on free atoms' orbitals, made orthogonal by Löwdin's method, and our own script averages over energy, so counts and shares are approximate.", "A shell's centre is the mean energy of the middle 80% of its filled states, over all its element's atoms, and its marks are the means around their 10% and 90% points. Its count includes its share of the bonds, so a formally empty shell has one too.", "What a shell has below the lowest energy that is counted, as in the 2s bands of N, O and F, is left out, so its count can be short.", "Energies are from the valence-band top, and states are counted down to −12 eV. A shell may have gaps between its marks, so its centre is a mean and needn't be a level. Weight in a distant band can pull a mark far out, and the centre too.", "The U lowers the filled states of the shell that it acts on and raises the empty ones, so these figures depend on its size.", "The shares of the highest filled and the lowest empty state are means over any states that are degenerate with them. Those within 0.3 eV can differ, since a flatter band nearby can outweigh that state.", "The remaining notes are on the crystal's structure and ground state.", "In our tests on five chlorides and bromides, the gap in r²SCAN with a U was up to 1.5 eV too narrow. We have tested no fluoride, whose gap may be several eV too narrow.", "r²SCAN+U can choose the wrong magnetic order, or give one to a crystal that really has none."], "caution": "Some of these results are doubtful; see the notes after them.", "structure": {"cell": {"a": 14.701, "b": 3.327, "c": 4.701, "beta": 95.23}, "sites": [["Fe", "2a", 0, 0, 0], ["Fe", "4i", 0.3405, 0, 0.4551], ["F", "4i", 0.0912, 0, 0.3408], ["F", "4i", 0.2378, 0, 0.7141], ["F", "4i", 0.4311, 0, 0.1647]], "relaxed_in": "r²SCAN+U (U = 2.5 eV on Fe)", "starting_structure": "a calculated one from the Alexandria database"}, "values": {"filled_shells": {"Fe 3d": {"electrons_per_atom": 6.1, "centre_eV": -3.28, "lower_mark_eV": -6.6, "upper_mark_eV": -0.3}, "F 2p": {"electrons_per_atom": 5.7, "centre_eV": -5.37, "lower_mark_eV": -7.0, "upper_mark_eV": -3.3}}, "shares_within_0.3_eV_of_the_valence_band_top_percent": {"Fe 3d": 95, "F 2p": 4, "the rest": 1}, "shares_within_0.3_eV_of_the_conduction_band_bottom_percent": {"Fe 3d": 4, "F 2p": 3, "the rest": 93}, "shares_of_the_highest_filled_state_percent": {"Fe 3d": 95, "F 2p": 4, "the rest": 1}, "shares_of_the_lowest_empty_state_percent": {"Fe 3d": 3, "F 2p": 1, "the rest": 96}, "other_spins_edge_below_the_valence_band_top_eV": 0.12, "other_spins_edge_above_the_conduction_band_bottom_eV": 0.2, "top_and_bottom_have_opposite_spins": true}, "ground_state": {"method": "r²SCAN+U", "program": "our DFT code", "energy_above_hull_meV_per_atom": 39, "magnetic_order": "ferrimagnetic"}, "notes_on_the_results": {"notes": ["The rest of the states lies in shells that aren't named, such as most elements' outer s, or in no orbital, as between the atoms. At the conduction-band bottom it is so large that the named shells are a poor description. Most metals' empty p shells aren't projected on, so their neighbours' counts and shares take in part of that weight.", "The remaining notes are on the crystal's structure and ground state.", "The crystal lies 39 meV per atom above another structure of this formula, a measured one (COD 9007536) in space group P4_2/mnm.", "The electrons with a U may settle in several states, and this is the lowest that a search found in this cell."]}, "run_times": {"this_property": ["Our DFT code, r²SCAN+U single point with density of states (9 atoms, 384 k-points, 3,468-point k-mesh for the density of states, spin-polarised): 70 s on 16 vCPUs (AMD EPYC)."]}}